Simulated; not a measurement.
{"subject": "Segregation of Al in place of W to the (103)[010] symmetric tilt boundary of WSi2 (C11b)", "series": ["Guests in place of W at the (103)[010] symmetric tilt boundary of WSi2 (C11b), in which the guest changes", "Al in place of W at the grain boundaries of WSi2 (C11b), in which the boundary changes"], "method": "Plane-wave PAW r²SCAN, at a cutoff of 330 eV, with no spin–orbit coupling, zero-point energy or entropy. The periodic cell has 210 sites and one guest for every 1.00 nm² of the boundary, 10.1 Å from its images. Its size is fixed, and its second boundary, whose atoms are held, is 14.2 Å away. The learned potential PET-MAD proposed forms at the boundary from 24 starts. r²SCAN relaxed 2 of those forms, mostly the likeliest to be lowest. The perfect crystal, in a cell of 81 sites, was searched likewise. Throughout, the perfect crystal included, the guest replaces one W atom. It may prefer another sort of site, which isn't compared here. A guest beside a vacancy wasn't tried, and a large one may lie lower there. Relaxations ran to 0.015 eV/Å, looser than the program's default, on 4 k-points with a Gaussian smearing of 0.25 eV. Each energy is a single point on 19 k-points, at a smearing of 0.15 eV, with a search for lower electronic states, extrapolated to no smearing. In those the program solves a few k-points and interpolates to the rest, which isn't its default, and the search's trials take a coarser mesh. The other cells' meshes are about as dense. The other methods are such single points on r²SCAN's lowest structures, scaled to their own volume of WSi2: PBEsol (330 eV, lengths × 0.9988) and RPBE (330 eV, lengths × 1.011). Neighbours are an element's atoms up to 1.25 times as far as its nearest. A segregation energy is a form's energy less that of the guest's lowest form in the perfect crystal, so a negative one means that the boundary binds it. The perfect crystal's lowest form was also relaxed in r²SCAN in a cell of 432 sites. That changes its lowest energy by -0.24 eV in r²SCAN, -0.17 eV in PBEsol and -0.18 eV in RPBE, and the segregation energies count from there. Whether the guest would dissolve or precipitate isn't tested.", "known_errors": "In our tests on 6 cases in conducting compounds, twice the area moved the lowest segregation energy by 0.03 eV on average (3% of the mean size, and at most 0.05 eV), and the change in the work of separation by 0.02 eV on average (2% of the mean size, and at most 0.03 eV). Harder searches on other potentials found a form over 0.05 eV lower, in the bulk or at the boundary, in 1 of 20 random cases, and on the faces in 1 of 20. The wider cells were of NiAl, RuAl and TiN, the searches were in those, ZrN and TaN, and neither had a silicide or an antisite. In MoSi2 and WSi2 a defect's energy can converge slowly with the cell's size. So a weak binding's sign may differ at a lower coverage. ", "lab_check": "Too few measurements could be compared to pass or fail our segregation energies in conducting compounds. Against the only one, a loosely measured free energy in NiAl, r²SCAN bound the guest too strongly, by 438% of the measured size.", "clean_boundary": {"method": "r²SCAN", "crystal": "C11b", "disorientation_deg": 78.16, "energy_J_m2": 0.89, "excess_volume_A": 0.03, "work_of_separation_J_m2": 4.23, "roomiest_hole_radius_A": 1.75, "roomiest_hole_radius_in_the_bulk_A": 1.74, "repeat_in_coincidence_cells": 1, "found_by": "A search of 1,704 trials on interatomic potentials, ranked by the learned PET-MAD, varied the grains' slide, the boundary's number of atoms and its repeat, at the crystal's composition. r²SCAN relaxed the lowest candidates, and this is the lowest of those that ended soundly, or the simplest that ties with it."}, "in_the_perfect_crystal": [{"form": "in place of W", "r²SCAN": {"site_without_the_guest": {"neighbours": "10 Si at a mean 2.61 Å and 4 W at a mean 3.21 Å", "Voronoi_volume_A3": 13.4}, "guest_to_neighbours_A": {"Si": [2.61, 2.61, 2.66, 2.66, 2.66, 2.66, 2.66, 2.66, 2.66, 2.66], "W": [3.21, 3.21, 3.22, 3.22]}, "guest_Voronoi_volume_A3": 13.9, "largest_move_of_the_host_A": 0.06, "guest_Bader_charge_e": 2.17}}], "at_the_boundary": [{"form": "in place of W, 2.0 Å from the plane", "such_places_per_nm2": 10.05, "r²SCAN": {"site_without_the_guest": {"neighbours": "10 Si at a mean 2.62 Å and 4 W at a mean 3.21 Å", "Voronoi_volume_A3": 13.5}, "guest_to_neighbours_A": {"Si": [2.63, 2.64, 2.64, 2.64, 2.64, 2.65, 2.68, 2.69, 2.75, 2.76], "W": [3.14, 3.17, 3.17, 3.27]}, "guest_Voronoi_volume_A3": 14.2, "largest_move_of_the_host_A": 0.09, "guest_Bader_charge_e": 2.05, "segregation_energy_eV": -0.84}}, {"form": "in place of W, on the plane", "such_places_per_nm2": 5.02, "r²SCAN": {"site_without_the_guest": {"neighbours": "10 Si at a mean 2.61 Å and 4 W at a mean 3.22 Å", "Voronoi_volume_A3": 13.3}, "guest_to_neighbours_A": {"Si": [2.59, 2.59, 2.62, 2.62, 2.63, 2.63, 2.68, 2.68, 2.68, 2.68], "W": [3.16, 3.16, 3.3, 3.31]}, "guest_Voronoi_volume_A3": 13.8, "largest_move_of_the_host_A": 0.09, "guest_Bader_charge_e": 2.17, "segregation_energy_eV": 0.36}}], "lowest_form": {"segregation_energy_eV": {"r²SCAN": -0.84, "PBEsol": -0.88, "RPBE": -0.9}, "agreement": "The methods agree on the sign. In r²SCAN, PBEsol and RPBE the boundary binds the guest. They span 0.06 eV, or 7% of the largest."}, "cohesion": {"method": "The cell is parted at the weakest cut that was found for the clean boundary (others may be as weak) by 13 Å of vacuum, with a dipole correction, and relaxed. The change in the work of separation is the guest's energy on the faces less that in its lowest form at the boundary (Rice and Wang's measure), so a positive one strengthens it and a negative one embrittles it. This is ideal brittle parting, with no plasticity, and it matters only as far as the guest gathers there. r²SCAN relaxed 1 of the potential's forms on the faces.", "lab_check": "Too few measurements could be compared to pass or fail our changes to cohesion in conducting compounds. r²SCAN had the right sign for 0 of 2 guests that mechanical tests find to strengthen NiAl's boundaries, or for 2 of 2 with the guest left where the cut finds it. No other compound was checked.", "with_the_guest_in_its_lowest_form_on_or_just_under_either_face": {"form": "in place of W, 0.2 Å beneath the outermost plane of a face that ends in Si and W", "r²SCAN": {"site_without_the_guest": {"neighbours": "7 Si at a mean 2.54 Å and 3 W at a mean 3.19 Å"}, "guest_to_neighbours_A": {"Si": [2.58, 2.58, 2.59, 2.76, 2.77, 2.99, 3.0], "W": [3.02, 3.15, 3.15]}, "largest_move_of_the_host_A": 0.45, "guest_Bader_charge_e": 1.42, "change_in_work_function_eV": -0.08, "segregation_energy_eV": -3.48}, "change_in_work_of_separation_eV_per_guest": {"r²SCAN": -2.64, "PBEsol": -2.43, "RPBE": -2.26}, "at_this_coverage": {"r²SCAN": {"J_m2": -0.42, "percent_of_the_clean_work": -10.0}}, "agreement": "The methods agree on the sign. In r²SCAN, PBEsol and RPBE it lowers the work of separation of the boundary. They span 0.38 eV, or 14% of the largest."}, "with_the_guest_left_where_that_cut_finds_it": "the same form"}, "structure": {"about": "The lowest form at the boundary, relaxed in r²SCAN, in Å, from the guest outwards. The boundary is normal to z.", "cell": [[8.029, -6.199, 0.0], [8.029, 6.199, 0.0], [0.0, 0.0, 28.349]], "atoms": "Al 0.00 0.00 0.00; Si 0.00 -1.70 -2.01; Si -1.66 0.44 -2.00; Si 1.66 0.44 -2.00; Si -1.64 2.07 0.03; Si 1.64 2.07 0.03; Si 0.00 1.66 2.06; Si -1.64 -2.13 0.09; Si 1.64 -2.13 0.09; Si -1.68 -0.51 2.12; Si 1.69 -0.51 2.12; W 0.00 2.44 -1.97; W -3.17 -0.02 0.03; W 3.17 -0.02 0.03; W 0.00 -2.53 2.07; W 0.00 -0.02 4.04; Si 0.00 0.82 -4.02; Si 0.00 4.13 0.05; Si -3.21 -1.67 -1.99; Si 3.21 -1.67 -1.99; Si -3.21 1.62 2.09; Si 3.21 1.62 2.09; Si 0.00 -4.18 0.06; W 1.60 -1.24 -3.99; W -1.60 -1.24 -3.99; W -1.60 -3.74 -1.97; W 1.60 -3.74 -1.97; W -1.60 3.69 2.07; W 1.60 3.69 2.07; W -3.23 2.47 -1.99; W 3.23 2.47 -1.99; W -3.22 -2.53 2.08; W 3.23 -2.53 2.08; Si -1.60 2.03 4.11; Si 1.61 2.03 4.11; Si -1.61 -2.10 4.12; Si 1.62 -2.10 4.12; Si 0.00 -3.31 -3.99; Si -1.61 2.90 -4.00; Si 1.61 2.90 -4.00; Si -1.62 4.52 -1.99; Si 1.62 4.52 -1.99; Si -3.22 0.82 -4.02; Si 3.22 0.82 -4.02; Si -4.82 2.03 0.05; Si 4.82 2.03 0.05; Si -4.82 0.41 -1.99; Si 4.82 0.41 -1.99; Si -4.81 -2.09 0.05; Si 4.81 -2.09 0.05; W -3.22 -0.04 4.15; W 3.22 -0.04 4.15; Si -4.82 -0.49 2.10; Si 4.82 -0.49 2.10; Si -1.61 -4.59 2.09; Si 1.61 -4.59 2.09; Si 0.00 4.11 4.12; Si 0.00 -4.18 4.11; Si 0.00 -0.81 -6.02; Si 0.00 5.72 2.09; Si -3.20 -3.30 -4.00; Si 3.21 -3.30 -4.00; Si 0.00 -5.80 -1.97; W 0.00 4.94 -3.99; Si -1.61 0.39 6.13; Si 1.61 0.39 6.13; W -1.61 1.25 -6.02; W 1.61 1.25 -6.02; Si 0.00 -1.68 6.14; W -4.81 -1.24 -4.01; W 4.81 -1.24 -4.01; W -6.39 -0.03 0.02; W 6.39 -0.03 0.02; W 0.00 2.44 6.13; Si -4.82 2.02 4.12; Si 4.82 2.02 4.12; Si -4.83 -2.09 4.12; Si 4.83 -2.09 4.12; Si -3.21 -0.81 -6.02; Si 3.21 -0.81 -6.02; Si -1.60 -2.89 -6.04; Si 1.61 -2.89 -6.04; Si 0.00 3.31 -6.04; Si -3.21 -1.69 6.16; Si 3.22 -1.69 6.16; W -3.21 2.45 6.14; W 3.21 2.45 6.14; W -1.60 -3.74 6.13; W 1.60 -3.74 6.13; Si -3.21 3.31 -6.04; Si 3.22 3.31 -6.04; Si -6.42 0.81 -4.01; Si 6.42 0.81 -4.01; W -6.42 -0.03 4.14; W 6.43 -0.03 4.14; W 0.00 -4.95 -6.01; Si -1.60 4.51 6.16; Si 1.61 4.51 6.16; W -4.82 1.25 -6.02; W 4.82 1.25 -6.02; Si -4.82 0.40 6.15; Si 4.83 0.40 6.15; Si 0.00 0.81 8.17; Si 0.00 1.68 -8.04; Si -1.61 -0.40 -8.05; Si 1.61 -0.40 -8.05; W -1.60 -1.25 8.16; W 1.60 -1.25 8.16; W 0.00 -2.46 -8.04; Si 0.00 -5.80 6.14; Si -1.60 2.89 8.15; Si 1.61 2.89 8.15; Si 0.00 -3.31 8.15; Si -3.21 0.81 8.17; Si 3.21 0.81 8.17; Si -3.21 1.68 -8.04; Si 3.21 1.68 -8.04; Si -6.42 -0.81 -6.01; Si 6.42 -0.81 -6.02; W -3.21 -2.46 -8.04; W 3.21 -2.46 -8.04; W -1.60 3.74 -8.04; W 1.61 3.74 -8.04; Si -1.60 -4.52 -8.04; Si 1.61 -4.52 -8.04; Si -3.21 -3.31 8.15; Si 3.21 -3.31 8.15; Si -4.82 -0.40 -8.05; Si 4.82 -0.40 -8.05; W 0.00 4.95 8.16; W -4.82 -1.25 8.16; W 4.82 -1.25 8.16; Si 0.00 5.80 -8.05; W 0.00 0.03 -10.05; Si 0.00 -0.82 10.17; W -1.60 1.24 10.18; W 1.61 1.24 10.18; Si -1.60 -2.03 -10.07; Si 1.61 -2.03 -10.07; Si -1.61 2.09 -10.07; Si 1.61 2.09 -10.07; Si -6.42 0.81 8.17; Si 6.43 0.81 8.17; W -3.21 0.03 -10.05; W 3.21 0.03 -10.05; Si -3.21 -0.82 10.17; Si 3.21 -0.82 10.17; Si 0.00 3.30 10.19; Si -1.60 -2.89 10.19; Si 1.61 -2.89 10.19; Si 0.00 -4.11 -10.07; Si 0.00 4.17 -10.07; Si -3.21 3.30 10.19; Si 3.21 3.30 10.19; W 0.00 -4.96 10.18; W -4.82 1.24 10.18; W 4.82 1.24 10.18; Si -4.82 -2.03 -10.07; Si 4.82 -2.03 -10.07; Si -4.82 2.09 -10.07; Si 4.82 2.09 -10.07; W -6.42 0.03 -10.05; W 6.42 0.03 -10.05; Si -6.42 -0.82 10.18; Si 6.42 -0.82 10.18; Si 0.00 -1.64 -12.10; Si -1.61 0.49 -12.10; Si 1.61 0.49 -12.10; Si 0.00 1.68 12.19; Si -1.60 -0.40 12.21; Si 1.61 -0.40 12.21; W 0.00 2.51 -12.10; W 0.00 -2.46 12.20; Si -3.21 -1.64 -12.10; Si 3.21 -1.64 -12.10; Si -3.21 1.68 12.19; Si 3.21 1.68 12.19; W -1.61 -3.69 -12.10; W 1.61 -3.69 -12.10; W -3.21 2.51 -12.10; W 3.21 2.51 -12.10; W -3.21 -2.46 12.20; W 3.21 -2.46 12.20; W -1.60 3.74 12.20; W 1.61 3.74 12.20; Si -1.61 4.56 -12.10; Si 1.61 4.56 -12.10; Si -4.82 0.49 -12.10; Si 4.82 0.49 -12.10; Si -1.60 -4.52 12.19; Si 1.61 -4.52 12.19; Si -4.82 -0.40 12.21; Si 4.82 -0.40 12.21; Si 0.00 -5.71 -12.10; Si 0.00 5.80 12.21; W 0.00 0.02 -14.14; Si -1.60 -2.03 -14.12; Si 1.61 -2.03 -14.12; Si -1.60 2.09 -14.12; Si 1.61 2.09 -14.12; W -3.21 0.02 -14.14; W 3.21 0.02 -14.14; Si 0.00 -4.11 -14.12; Si 0.00 4.17 -14.12; Si -4.82 -2.03 -14.12; Si 4.82 -2.03 -14.12; Si -4.82 2.09 -14.12; Si 4.82 2.09 -14.12; W -6.42 0.02 -14.14; W 6.42 0.02 -14.14"}, "run_times": ["relaxations with the learned potential PET-MAD, which propose the guest's sites, 3 runs (81 to 210 atoms): 50 to 149 s each on 16 vCPUs (AMD EPYC, Intel Xeon).", "r²SCAN relaxation, 10 runs (81 to 210 atoms): 31 to 755 s each on 8 vCPUs (AMD EPYC, Intel Xeon).", "r²SCAN single point, with a search for lower electronic states, in the DFT code, 4 runs (81 atoms): 164 to 310 s each on 8 vCPUs (AMD EPYC).", "PBEsol stresses of the perfect crystal, for its lattice, in the DFT code (3 atoms): 22 s on 16 vCPUs (AMD EPYC).", "PBEsol single point, with a search for lower electronic states, in the DFT code, 4 runs (81 atoms): 87 to 205 s each on 8 vCPUs (AMD EPYC, Intel Xeon).", "RPBE stresses of the perfect crystal, for its lattice, in the DFT code (3 atoms): 25 s on 16 vCPUs (AMD EPYC).", "RPBE single point, with a search for lower electronic states, in the DFT code, 4 runs (81 atoms): 98 to 165 s each on 8 vCPUs (AMD EPYC).", "r²SCAN single point, with a search for lower electronic states, in the DFT code, 3 runs (210 atoms): 606 to 807 s each on 16 vCPUs (AMD EPYC, Intel Xeon).", "PBEsol single point, with a search for lower electronic states, in the DFT code (210 atoms): 542 s on 16 vCPUs (AMD EPYC).", "PBEsol single point, with a search for lower electronic states, in the DFT code, 2 runs (210 atoms): 21 to 28 s each on one H200.", "RPBE single point, with a search for lower electronic states, in the DFT code (210 atoms): 318 s on 16 vCPUs (Intel Xeon).", "RPBE single point, with a search for lower electronic states, in the DFT code, 2 runs (210 atoms): 19 to 38 s each on one H200.", "r²SCAN single point, with a search for lower electronic states, in the DFT code (210 atoms): 44 s on one H200.", "r²SCAN single point, with a search for lower electronic states, in the DFT code, 3 runs (210 to 432 atoms): 46 to 51 s each on one H100.", "PBEsol single point, with a search for lower electronic states, in the DFT code, 3 runs (210 to 432 atoms): 29 s each on one H100.", "RPBE single point, with a search for lower electronic states, in the DFT code, 3 runs (210 to 432 atoms): 29 to 31 s each on one H100.", "r²SCAN relaxation (432 atoms): 15 s on one H100."]}